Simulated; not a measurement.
{"formula": "Bi4Si3O12", "space_group": "I-43d", "property": "core-level binding energy in X-ray photoemission", "of": {"line": "Si 2p3/2"}, "method": {"name": "HSE06 without the valence electrons' spin–orbit coupling, with a core electron taken out of one atom in a supercell of 38 atoms, and the valence electrons relaxed (ΔSCF)", "program": "dft", "known_error": "In our tests without moments, this calculation in HSE06 missed 25 measured lines of B to Ti by 0.45 eV on average, mostly on the low side."}, "notes": ["The hole leaves the supercell charged. The DFT code adds 0.65 eV for its periodic images, with the electrons' permittivity of 3.9 that it gives in r²SCAN.", "Counted from the valence band's top, an energy tells as much of that top as of the atom's charge, and a spectrum that is counted from the Fermi level would lie higher.", "The energies are the calculation's own, with no measured line to set their scale. In the supercell, the DFT code's search for a lower state of the electrons was off. Satellites, vibrations and surfaces are left out.", "The remaining notes are on the crystal's structure and ground state.", "With spin–orbit coupling a gap in r²SCAN is usually too narrow, so it needn't be nearer the real one than the gap without."], "caution": "The crystal's structure or ground state is in some doubt; see the notes after the results.", "structure": {"cell": {"a": 10.312}, "sites": [["Bi", "16c", 0.0839, 0.0839, 0.0839], ["Si", "12a", 0.375, 0, 0.25], ["O", "48e", 0.0379, 0.1178, 0.6904]], "relaxed_in": "r²SCAN", "starting_structure": "a measured one from the Crystallography Open Database"}, "values": {"binding_energy_from_the_valence_band_top_eV": 98.67, "counted_from": "the valence band's top"}, "ground_state": {"method": "r²SCAN", "program": "dft", "energy_above_hull_meV_per_atom": 0, "magnetic_order": "none"}, "notes_on_the_results": {"notes": ["The same calculation in plain r²SCAN gives 100.96 eV. Part of that difference is the core's own, and alike in all of the element's crystals.", "The remaining notes are on the crystal's structure and ground state.", "The ground state's band edges weren't searched for again with spin–orbit coupling, so its gap with that may be too wide.", "Without spin–orbit coupling, a wide gap in r²SCAN of an oxide of Bi is typically within about 10% of the measured edge of absorption."]}, "run_times": {"this_property": ["HSE06 single point (38 atoms, 2×2×2 k-mesh): 18 s on 16 vCPUs (AMD EPYC).", "r²SCAN DFPT permittivity and Born charges with their ground state (38 atoms, 3×3×3 k-mesh, 3×3×3 k-mesh for the density and further k-points of its own for the field's response): 31 s on 16 vCPUs (AMD EPYC).", "pydefect, image-charge correction: 1 s on 4 vCPUs (AMD EPYC).", "HSE06 ΔSCF core-level binding energy from a ground state and a spin-polarised core-hole run (38 atoms, 2×2×2 k-mesh): 3.3 min on 16 vCPUs (AMD EPYC).", "r²SCAN single point (38 atoms, 2×2×2 k-mesh): 7 s on 4 vCPUs (AMD EPYC).", "r²SCAN ΔSCF core-level binding energy from a ground state and a spin-polarised core-hole run (38 atoms, 2×2×2 k-mesh): 19 s on 16 vCPUs (AMD EPYC).", "Together these used 72 vCPU-minutes."]}}